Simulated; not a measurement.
{"formula": "ZrZn", "space_group": "Pm-3m", "property": "orbital make-up of the electronic states", "method": {"name": "r²SCAN, with Löwdin's projections of the states", "program": "our DFT code", "known_error": "In our tests on 61 crystals, our DFT code and VASP agreed within 0.05 eV on a centre and 1 point on a share nine times in ten, but another choice of orbitals often changes a share by 10 to 60% of itself, and typically moves a centre by 0.1 eV, or by 0.3 for an early metal's d and 0.7 for a metal's p."}, "notes": ["Our DFT code projects the states on free atoms' orbitals, made orthogonal by Löwdin's method, and our own script averages over energy, so counts and shares are approximate.", "A shell's centre is the mean energy of the middle 80% of its filled states, over all its element's atoms, and its marks are the means around their 10% and 90% points. Its count includes its share of the bonds, so a formally empty shell has one too.", "In our tests against measurement (in arXiv:1505.05245 and arXiv:2007.11150), r²SCAN put the d states of Zn and Cd 1.6 to 3.2 eV too high.", "Energies are from the Fermi level, and states are counted down to −17 eV. A shell may have gaps between its marks, so its centre is a mean and needn't be a level. Weight in a distant band can pull a mark far out, and the centre too.", "Densities of states are of both spins, and are converged to about 5%, except beside narrow peaks and in dips. Those at the Fermi level are averaged over about 0.1 eV, so beside a steep edge they take in its tail.", "The rest of the states lies in shells that aren't named, such as most elements' outer s, or in no orbital, as between the atoms. Most metals' empty p shells aren't projected on, so their neighbours' counts and shares take in part of that weight."], "values": {"filled_shells": {"Zr 4d": {"electrons_per_atom": 3.5, "centre_eV": -1.73, "lower_mark_eV": -5.0, "upper_mark_eV": -0.4}, "Zn 3d": {"electrons_per_atom": 9.9, "centre_eV": -7.3, "lower_mark_eV": -7.5, "upper_mark_eV": -7.1}}, "states_at_the_fermi_level_per_eV_per_atom": 0.16, "mean_states_per_eV_per_atom_in_ranges_from_the_fermi_level": {"−1.5 to 0 eV": 0.76, "−0.3 to 0 eV": 0.35, "0 to 0.3 eV": 0.18, "0 to 1.5 eV": 0.67}, "shares_at_the_fermi_level_percent": {"Zr 4d": 73, "Zn 3d": 1, "the rest": 26}, "states_at_the_fermi_level_per_eV_per_atom_of_its_element": {"Zr 4d": 0.23, "Zn 3d": 0.004}}, "structure": {"cell": {"a": 3.323}, "sites": [["Zr", "1a", 0, 0, 0], ["Zn", "1b", 0.5, 0.5, 0.5]], "relaxed_in": "r²SCAN", "starting_structure": "a measured one from the Crystallography Open Database"}, "ground_state": {"method": "r²SCAN", "program": "our DFT code", "energy_above_hull_meV_per_atom": 0, "magnetic_order": "none"}, "notes_on_the_results": {"notes": ["Within 1.5 eV of the Fermi level the density of states, per eV and atom and averaged over about 0.1 eV, is highest (1.36) at −0.60 eV. It stays above half of that from −1.03 to −0.33 eV. Within 1.5 eV of the Fermi level it is lowest (0.11) at +0.05 eV."]}, "run_times": {"this_property": ["Our DFT code, r²SCAN single point with density of states (2 atoms, 11×11×11 k-mesh, 20×20×20 k-mesh for the density of states): 3 s on 4 vCPUs (AMD EPYC)."]}}